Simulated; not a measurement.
{"material": "amorphous Ta₇₄La₁₉Si₇ oxide", "nominal_atomic_percent": {"La": 5.8, "O": 69.47, "Si": 2.14, "Ta": 22.6}, "how_its_cells_were_made": "The learned potential PET-MAD-S 1.6 cooled 6 melts of about 99 atoms (starting temperature 3900 to 4500 K) at 85 to 99 K/ps, with its pressure corrected to DFT's, to 45% of their starting temperature, and then to 300 K in a few ps. VASP, in r²SCAN+rVV10 without spin, then relaxed each glass's atoms and volume at 0 K. Springs kept the hot anions from pairing. So fast a quench leaves more disorder than a real glass has, and the composition may really crystallise or unmix.", "cell": "Number 2 of 6. One cell's values scatter about the glass's.", "atoms_in_the_cell": {"La": 6, "O": 68, "Si": 2, "Ta": 22}, "structure": {"method": "A learned potential's quench, last relaxed in r²SCAN+rVV10 by our DFT code.", "cubic_cell_side_angstrom": 11.087, "positions_angstrom": {"La": [[6.79, 8.26, 1.04], [9.63, 4.09, 1.46], [2.0, 0.71, 9.19], [5.6, 6.5, 5.27], [6.49, 1.53, 9.93], [1.97, 7.99, 9.89]], "O": [[1.6, 7.23, 6.57], [1.71, 10.09, 5.23], [2.76, 3.0, 9.98], [3.59, 7.42, 8.19], [6.5, 10.99, 7.63], [3.28, 9.87, 10.61], [8.38, 10.3, 5.61], [8.82, 9.41, 0.15], [1.45, 0.89, 3.36], [1.05, 8.16, 3.5], [7.14, 3.34, 0.52], [0.11, 5.64, 5.46], [10.07, 8.3, 5.37], [1.99, 9.66, 8.03], [5.45, 4.56, 3.76], [7.52, 9.93, 2.97], [10.57, 1.24, 1.14], [5.61, 1.61, 5.41], [11.02, 1.08, 5.7], [4.71, 5.1, 9.92], [7.66, 4.13, 8.51], [0.34, 9.72, 1.55], [8.46, 9.41, 8.44], [8.84, 6.36, 7.08], [8.88, 1.19, 9.77], [5.09, 1.05, 0.76], [1.23, 3.4, 5.86], [5.36, 10.07, 1.96], [0.48, 2.44, 8.65], [4.92, 7.41, 2.6], [2.12, 7.6, 1.25], [10.84, 5.28, 8.11], [6.76, 4.2, 5.89], [2.14, 4.7, 8.06], [10.89, 7.64, 10.94], [1.93, 5.52, 10.53], [5.69, 5.54, 7.58], [4.28, 0.79, 8.81], [10.16, 10.53, 3.76], [0.59, 3.3, 0.24], [5.63, 2.69, 7.83], [5.9, 2.2, 2.89], [7.4, 7.61, 4.53], [2.92, 9.79, 2.59], [8.34, 2.19, 5.84], [0.06, 3.07, 3.0], [4.26, 10.07, 6.48], [2.65, 3.5, 1.69], [2.28, 0.88, 0.81], [10.82, 10.28, 9.91], [10.98, 5.78, 1.98], [7.36, 5.93, 1.44], [3.45, 5.02, 5.37], [2.64, 5.87, 3.16], [6.2, 8.24, 8.08], [8.02, 1.23, 3.61], [7.79, 0.64, 0.91], [2.88, 1.25, 6.59], [3.03, 2.69, 4.13], [4.61, 4.69, 1.48], [8.47, 6.97, 9.78], [10.88, 7.94, 8.31], [5.09, 7.6, 10.65], [6.47, 10.1, 10.06], [7.85, 3.92, 3.24], [3.59, 7.92, 4.9], [9.49, 8.03, 2.6], [9.95, 4.53, 10.17]], "Si": [[6.38, 4.06, 7.46], [6.85, 9.67, 8.56]], "Ta": [[2.65, 9.01, 6.4], [0.74, 4.04, 9.42], [4.85, 0.75, 7.02], [6.5, 4.39, 1.88], [9.55, 0.17, 11.09], [9.26, 0.71, 5.07], [9.7, 8.65, 9.64], [3.34, 4.42, 10.98], [6.94, 2.73, 4.59], [0.89, 10.1, 3.26], [10.57, 7.01, 6.56], [3.72, 10.77, 1.03], [8.66, 8.87, 4.1], [1.7, 1.74, 5.24], [5.13, 6.88, 8.97], [0.14, 7.56, 1.75], [3.17, 7.76, 2.96], [1.84, 5.17, 6.31], [3.59, 4.28, 3.31], [6.58, 0.49, 2.26], [8.98, 5.46, 8.79], [1.11, 2.25, 1.75]]}}, "density": {"method": "The volume that VASP's r²SCAN+rVV10 gave after the learned potential's quench.", "known_error": "It was 4% from the measured density (root mean square) in 45 oxide glasses and dense films.", "g_per_cm3": 7.26}, "thermal_conductivity": {"method": "Calculated by the harmonic theory of Allen and Feldman, in r²SCAN+rVV10 without spin, by our plane-wave PAW DFT code. That relaxed the cell's atoms again at its volume, to 0.003 eV/Å, and found its force constants by perturbation theory, at 500 eV and Γ. They were interpolated to 4×4×4 wavevectors, with the long-ranged forces of the Born charges. A mode's diffusivity sums its couplings to the others by the heat flux, and we gave that sum's delta function a Gaussian's standard deviation of 1.1 meV, which is four spacings of the lower half of the modes. The modes have Bose–Einstein statistics, and the structure is frozen at every temperature. Anharmonicity, the long free paths of sound waves, any electrons' heat and a film's interfaces are left out.", "known_error": "It usually reads low, and it failed its check on films. For about 55 bulk oxide glasses at room temperature, it gave a median 0.8 of the measured value, and 0.65 to 1.1 for eight in ten. About a quarter of those were measured as diffusivities, which we multiplied by our own heat capacities. For 19 oxide and nitride films the median was 0.8 too, but that range was 0.5 to 1.6, and it predicted the changes between one laboratory's films no better than assuming none. In–Zn and In–Ga–Zn oxides read 0.45 to 0.75, and no oxide of Hf or Zr could be checked. Other temperatures are nearly unchecked, and the cold values can be much lower still, as Si₃N₄'s was at 100 K.", "at_300_k_w_per_m_k": 0.634, "along_x_y_and_z_at_300_k_w_per_m_k": [0.655, 0.66, 0.588], "by_temperature_w_per_m_k": {"100 K": 0.335, "150 K": 0.446, "200 K": 0.528, "250 K": 0.589, "300 K": 0.634, "400 K": 0.694, "500 K": 0.73, "600 K": 0.752}}, "dielectric_response": {"method": "Perturbation theory in r²SCAN+rVV10 by our DFT code, on a shifted 2×2×2 mesh, with the ions' part from the harmonic modes at Γ. One soft mode can dominate that part in a cell.", "known_error": "These weren't themselves checked against measurements. In 356 oxide cells both constants were a median 2% above those of a method in VASP, whose static constant erred by about 25% against measured oxides. That one was 1.6 to 1.8 times too high for five of nine films with much La or Zr, and only 0.4 to 0.6 of the four highest measured constants, those of Nb₂O₅, SrTa₂O₆, LaLuO₃ and a bismuth borate.", "electronic_dielectric_constant": 4.12, "static_dielectric_constant": 17.7, "mean_born_charges_e": {"La": 4.5, "O": -2.37, "Si": 3.85, "Ta": 5.75}}, "run_times": ["r²SCAN+rVV10 relaxation, perturbation theory with a field and Allen–Feldman sums in our DFT code (98 atoms): 523 s on 16 vCPUs (AMD EPYC)."]}